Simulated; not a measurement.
{"material": "amorphous Ga₂₈Ge₆Se₄₅Te₂₁", "family": "infrared chalcogenide glasses", "design": {"base": "Se", "second": "Te", "second_percent": 21, "third": "Ge", "third_percent": 6, "fourth": "Ga", "fourth_percent": 28}, "nominal_atomic_percent": {"Ga": 28.0, "Ge": 6.0, "Se": 45.0, "Te": 21.0}, "method": "One cell of this glass, which learned potentials quenched from the melt and DFT then relaxed. One cell's values scatter about the glass's. The melts were cooled under a load, which was chosen to bring six trial glasses near their measured densities. So fast a quench leaves more disorder than a real glass has, and the composition may really crystallise or unmix. VASP then calculated the cells in r²SCAN+rVV10 at one k-point, without spin. A cell counts as relaxed if no force is over 0.15 eV/Å. A learned potential proposes how the ions follow a strain or a field, and directions in which it slides are pinned. That can leave one cell's modulus a fifth too high. The moduli are Voigt's averages, an upper bound. Neighbours are counted within 0.4 Å of the sum of their covalent radii but not across four-membered rings, and their means are over the atoms. The mean bond length averages each kind of bond's median. The formation energy is from the elements' crystals and molecules, whose runs had their own cutoff and k-meshes, with no correction. The electrons' responses are plain r²SCAN's. The spectrum is of independent electrons on a finer mesh, with the empty bands raised by HSE06's shift. Tauc's line is fitted where α is 100,000 to 400,000 per cm. The index is at 1550 nm, from that spectrum alone. The index leaves out the defects' absorption, below the Tauc gap or under 0.25 eV in r²SCAN. A nearly gapless cell's index can be a fifth from the others'.", "check_against_measurements": {"summary": "Against measurements on chalcogenide films and glasses, this method's mean error, and its root-mean-square error in a change, were: density 3% low and 4% (32 cases, and 1 with no value); Young's modulus 14% low and 20% (32 cases); index 7% high and 11% (18 cases); dielectric constant κ 4% high and 24% (8 cases, and 2 with no value); Tauc gap 22% low and 29% (27 cases). Over amorphous materials of all sorts, they were 1% high and 2% for 50 bond lengths, and 1% high and 13% for 53 coordination numbers. Between like materials the Tauc gap did no better than predicting no change. There were too few cases to judge dielectric constant κ. No formation energy or thermal conductivity was compared.", "properties": {"density": {"bar": "met", "least_change_taken_as_resolved": "10%"}, "Young's modulus": {"bar": "missed, with an error in a change of 20%, against a bar of 13% and 44% for predicting no change", "least_change_taken_as_resolved": "22%"}, "refractive index": {"bar": "missed, with an error in a change of 11%, against a bar of 3.5% and 22% for predicting no change", "least_change_taken_as_resolved": "13%"}, "mean bond length": {"bar": "missed, with an error in a change of 2.7% among films, against a bar of 2% and 22% for predicting no change", "least_change_taken_as_resolved": "4%"}, "mean coordination number": {"bar": "missed, with an error in a change of 13% (15% among films), against a bar of 10% and 69% for predicting no change", "least_change_taken_as_resolved": "17%"}}, "failed": {"Tauc gap, between like materials": "an error in a change of 29%, against a bar of 9% and 24% for predicting no change"}}, "atoms_in_the_cell": {"Ga": 28, "Ge": 6, "Se": 45, "Te": 21}, "density_g_per_cm3": 4.816, "youngs_modulus_gpa": 24.644, "mean_coordination": 3.02, "mean_bond_length_angstrom": 2.503, "formation_energy_ev_per_atom": -0.379, "bulk_modulus_gpa": 18.068, "shear_modulus_gpa": 9.682, "failures": [], "structure_from_the_learned_potential": {"cubic_cell_side_angstrom": 14.303, "positions_angstrom": {"Ga": [[11.695, 5.396, 9.879], [1.933, 12.524, 13.449], [10.932, 10.427, 3.066], [10.218, 0.813, 6.256], [7.248, 5.967, 0.301], [10.525, 0.933, 13.25], [9.005, 7.464, 3.856], [11.515, 13.963, 1.384], [13.337, 13.728, 12.264], [4.493, 11.279, 1.541], [2.938, 7.083, 9.735], [12.235, 3.693, 6.772], [8.787, 9.041, 0.363], [6.537, 7.75, 9.17], [12.951, 0.823, 4.542], [7.258, 2.908, 12.756], [5.144, 0.337, 0.473], [4.794, 1.625, 7.157], [2.823, 9.367, 3.139], [0.294, 12.0, 2.336], [10.362, 0.714, 10.217], [4.913, 5.805, 11.829], [4.087, 3.679, 0.204], [0.97, 1.761, 7.365], [10.468, 6.141, 12.698], [7.591, 0.062, 8.311], [0.979, 5.08, 1.06], [11.986, 6.922, 6.184]], "Ge": [[0.527, 4.21, 4.134], [2.907, 12.902, 7.745], [12.383, 7.29, 1.517], [14.209, 6.721, 11.632], [7.885, 12.432, 1.51], [4.113, 8.973, 6.699]], "Se": [[0.873, 1.899, 4.857], [11.041, 5.537, 0.604], [10.741, 1.867, 1.074], [11.167, 9.414, 0.856], [0.375, 11.046, 0.187], [6.132, 9.627, 7.721], [11.901, 7.533, 11.222], [4.309, 13.8, 6.122], [4.419, 12.533, 13.776], [11.375, 12.891, 13.537], [3.208, 6.881, 7.34], [2.923, 4.985, 10.869], [11.203, 2.621, 4.818], [7.479, 7.772, 1.97], [8.493, 0.848, 11.964], [8.099, 3.788, 0.52], [10.665, 5.361, 7.629], [0.99, 0.35, 13.2], [0.945, 8.34, 10.247], [9.988, 12.707, 2.829], [7.46, 0.392, 1.104], [11.269, 6.577, 3.894], [8.353, 7.416, 12.902], [0.713, 13.721, 7.615], [9.097, 9.773, 4.419], [4.881, 8.096, 10.925], [5.707, 1.081, 9.307], [3.685, 13.26, 10.012], [13.686, 0.005, 2.318], [11.99, 13.54, 6.032], [8.066, 11.159, 13.837], [6.373, 11.484, 3.013], [3.739, 9.128, 0.956], [12.2, 1.523, 11.558], [1.817, 3.49, 13.906], [13.39, 4.174, 2.31], [13.105, 2.191, 8.362], [4.984, 1.99, 12.966], [8.33, 5.398, 4.8], [10.145, 4.281, 11.278], [4.734, 8.768, 4.442], [4.812, 6.006, 14.248], [9.374, 1.862, 8.358], [6.973, 4.763, 11.24], [4.712, 3.208, 2.462]], "Te": [[8.859, 8.615, 10.055], [2.493, 5.698, 3.234], [0.643, 8.064, 3.695], [0.402, 7.371, 14.162], [14.095, 4.474, 10.252], [2.66, 12.04, 3.462], [10.699, 12.54, 9.422], [7.829, 14.114, 5.663], [13.696, 11.74, 10.584], [5.94, 5.585, 5.676], [6.668, 2.457, 5.518], [2.092, 10.48, 7.259], [3.603, 0.914, 2.471], [7.993, 12.182, 9.693], [12.198, 9.131, 7.475], [9.451, 9.104, 7.37], [2.942, 3.32, 7.754], [14.225, 5.403, 6.366], [2.138, 11.374, 10.999], [6.657, 5.234, 8.349], [13.29, 10.631, 4.175]]}}, "structure_relaxed_by_dft": {"cubic_cell_side_angstrom": 14.379, "positions_angstrom": {"Ga": [[11.725, 5.376, 9.887], [1.914, 12.556, 13.518], [10.907, 10.412, 3.05], [10.377, 0.787, 6.293], [7.34, 6.011, 0.143], [10.557, 0.901, 13.411], [9.115, 7.278, 3.807], [11.501, 14.021, 1.505], [13.389, 13.795, 12.469], [4.424, 11.338, 1.571], [2.93, 7.112, 9.764], [12.362, 3.694, 6.783], [8.85, 8.994, 0.316], [6.424, 8.34, 9.209], [13.097, 0.837, 4.586], [7.257, 2.905, 12.702], [5.174, 0.324, 0.471], [4.854, 1.416, 7.386], [2.693, 9.496, 3.151], [0.25, 12.105, 2.321], [10.517, 0.749, 10.346], [5.025, 5.875, 11.786], [4.157, 3.72, 0.143], [1.061, 1.754, 7.433], [10.528, 6.172, 12.751], [7.734, 0.028, 8.329], [0.985, 5.114, 1.015], [12.072, 6.951, 6.233]], "Ge": [[0.579, 4.246, 4.126], [2.888, 12.844, 7.903], [12.5, 7.279, 1.488], [14.242, 6.649, 11.609], [7.869, 12.429, 1.536], [3.99, 9.121, 6.7]], "Se": [[0.939, 1.91, 4.921], [11.113, 5.534, 0.574], [10.695, 1.835, 1.172], [11.238, 9.4, 0.846], [0.308, 11.121, 0.196], [5.951, 10.055, 7.648], [11.939, 7.509, 11.212], [4.308, 13.727, 6.281], [4.39, 12.598, 13.888], [11.41, 12.956, 13.724], [3.383, 6.934, 7.388], [3.01, 4.998, 10.898], [11.326, 2.604, 4.84], [7.593, 7.687, 1.921], [8.576, 0.873, 11.992], [8.176, 3.825, 0.334], [10.739, 5.327, 7.619], [1.017, 0.331, 13.288], [0.836, 8.226, 10.119], [9.953, 12.682, 2.905], [7.513, 0.304, 1.026], [11.428, 6.576, 3.902], [8.421, 7.471, 12.816], [0.772, 13.861, 8.006], [9.064, 9.603, 4.397], [4.814, 8.222, 11.012], [5.875, 0.853, 9.504], [3.767, 12.991, 10.164], [13.716, 0.032, 2.345], [12.165, 13.617, 6.081], [8.096, 11.126, 13.954], [6.332, 11.516, 3.031], [3.638, 9.187, 0.994], [12.29, 1.537, 11.754], [1.886, 3.572, 13.901], [13.504, 4.165, 2.303], [13.224, 2.202, 8.403], [5.005, 1.978, 13.008], [8.349, 5.259, 4.762], [10.204, 4.269, 11.364], [4.594, 8.856, 4.455], [4.914, 6.044, 14.195], [9.547, 1.799, 8.416], [6.979, 4.677, 11.01], [4.877, 3.321, 2.397]], "Te": [[8.714, 9.502, 10.073], [2.48, 5.775, 3.146], [0.465, 8.21, 3.702], [0.367, 7.396, 14.145], [14.128, 4.355, 10.238], [2.589, 12.166, 3.474], [10.889, 12.591, 9.734], [7.942, 14.167, 5.693], [13.603, 11.796, 10.762], [6.054, 5.769, 5.754], [6.707, 2.348, 5.758], [1.903, 10.518, 7.261], [3.837, 1.016, 2.6], [8.049, 12.282, 10.201], [12.192, 9.23, 7.442], [9.457, 9.476, 7.213], [3.092, 3.276, 7.824], [14.326, 5.427, 6.392], [2.072, 11.297, 11.124], [7.055, 5.925, 8.308], [13.276, 10.692, 4.14]]}}, "run_times": ["melt and quench on a learned NEP in LAMMPS, and an anneal on PET-MAD-S 1.6, 6 runs (100 atoms): 1,386 to 1,700 s each on 4 vCPUs (AMD EPYC).", "r²SCAN+rVV10 relaxation in VASP, 6 runs (100 atoms): 376 to 1,137 s each on 16 vCPUs (AMD EPYC).", "r²SCAN response to a field in VASP, with no result, 2 runs: 81 to 109 s each on 16 vCPUs (AMD EPYC, Intel Xeon).", "r²SCAN+rVV10 elastic constants in VASP, 6 runs (100 atoms): 906 to 2,026 s each on 16 vCPUs (AMD EPYC).", "HSE06 levels in VASP, 4 runs (100 atoms): 146 to 228 s each on 16 vCPUs (AMD EPYC, Intel Xeon).", "r²SCAN optical spectrum in VASP, 4 runs (100 atoms): 565 to 660 s each on 16 vCPUs (AMD EPYC).", "r²SCAN response to a field in VASP, 2 runs (100 atoms): 2,339 to 3,448 s each on 16 vCPUs (AMD EPYC).", "r²SCAN+rVV10 force constants in VASP, 2 runs (100 atoms): 578 to 762 s each on 16 vCPUs (AMD EPYC)."]}